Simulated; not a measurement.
{"material": "amorphous SiO₂/largely crystalline HfO₂ with an oxide layer of Ti, at 10.9×10¹⁴ cations/cm²", "family": "thinner and thicker dipole layers between amorphous silica and largely crystalline hafnia", "design": {"dopant": "Ti", "codopant": null, "share": 50, "cations": 12}, "added_cations_1e14_per_cm2": {"Ti": 10.88}, "method": "Learned potentials made this structure. NEP89 quenched the two films, and PET-MAD relaxed them, and then, with every mass set to 25 u, melted the middle of the stack at 5000 K, held it at 3200 K for 4.5 ps, cooled it to 1400 K in 9 ps and then to 100 K, and relaxed it. r²SCAN at 500 eV (PAW, Γ point, dipole correction) then relaxed it for up to 12 steps, towards 0.12 eV/Å. Atoms tagged 0 stayed where the potentials put them, and those tagged 2 moved as one body. The undoped stacks' and crystalline oxides' values were calculated beforehand in the DFT code, with the same PAW files. A threshold shift is the vacuum step of a blank, which is the same stack with a layer of HfO₂, less this stack's. The blank's layer has as many cations as this one. What HSE06 adds to the blank is taken from a blank with eight. No cell was tested for whether bonds still join the silica to the hafnia.", "check_against_measurements": "At this dose the method failed its check. With La, Al and Y, mean shifts from the blank were 0.37 V off, where predicting no shift gives 0.29, though the three came out in the measured order. From the stack with no layer, which wasn't the check's zero, they were 0.20 V off. The measured values were interpolated or scaled from other doses, and the other elements and quantities are unchecked at this one. Measured with Ti alone, in other stacks: about +0.25 V for 1 nm of its oxide (Maeng et al., Applied Physics Letters 96, 082905, 2010).", "limits": "There is no silicon channel, gate metal or fixed charge, and the layer was put at the interface by hand. The potentials have no explicit long-range electrostatics. PET-MAD's energies favour large dipoles more than r²SCAN's do, so it probably exaggerates differences between layers. The slab's free faces can set its gap. The melt's height is fixed by an assumed volume for each oxide, which the added thickness mostly repeats.", "note": "This is one small glass. Its step scatters from glass to glass by 0.6 to 1.2 V, depending on the layer, so only the mean of many is a prediction. A state's shares are as the DFT code divides it among the atoms, and another division would give other shares.", "zero_of_the_shifts": "The blank only adds HfO₂ to HfO₂, which should shift nothing, yet its vacuum step lies 0.41 ± 0.05 V from that of the stack with no layer, for an unknown cause. So the zero of these shifts is unsure by about that much, and those from the blank were mostly more negative than the measured ones. This layer's mean shift is negative from the blank and positive from the stack with no layer, so the calculation doesn't show which way it moves a threshold.", "threshold_shift_of_all_cells_V": {"mean": -0.198, "standard_error": 0.073, "cells": 126, "mean_from_the_stack_with_no_layer": 0.211}, "r2SCAN": {"vacuum_step_hafnia_less_silica_eV": -2.616, "slab_gap_eV": 3.55, "highest_filled_state_shares": {"O": 0.95, "Si": 0.03, "Hf": 0.0, "Ti": 0.02}, "lowest_empty_state_shares": {"O": 0.17, "Si": 0.0, "Hf": 0.02, "Ti": 0.81}, "threshold_shift_V": 1.359, "largest_force_left_eV_per_angstrom": 0.093, "dopants": {"Ti": {"effective_coordination_number": 4.29, "oxygen_bond_angstrom": 1.85, "share_of_its_oxygens_on_Si": 0.24, "share_of_its_oxygens_on_Hf": 0.36}}, "Si_O_Si_bridges": 44, "oxygens_on_one_Si": 8, "O_O_bonds": 0}, "HSE06_on_that_structure": {"vacuum_step_hafnia_less_silica_eV": -2.786, "slab_gap_eV": 4.827}, "structure_from_the_learned_potentials": {"cell_angstrom": [10.5, 10.5, 30.0], "elements": "O Si Si O O Si Si O O Si O O Si O O O O O Si O O O O O O O O O Si O O Si O O O Si Si O O O Si O O O Si O O Si O O Si Si Si O Si O O O O Si O O Si Si Si O Si Si O O O O Hf Hf O Hf Hf O O O Hf Hf O O O O O O O O O O Hf O O O Hf Hf Hf O O O O O O Hf O Hf O O O O O O O O O Hf Hf Hf O O O Hf O O O Hf O O Hf Hf Hf O O Hf O O Hf O O Hf O Hf O O Ti O Ti Ti O O O Ti O O O O Ti O O Ti O Ti O Ti Ti O O O O Ti O Ti O O O Ti O O", "tags": "100010111110100100110000101010101110111100001000010111000110101000100110121112112212122212122221121221112221121211222221211111121211212222111122111111111111111111111111111111111111", "positions_angstrom": [[10.318, 0.094, 9.896], [2.773, 7.508, 6.078], [5.548, 6.995, 6.882], [3.584, 1.217, 7.823], [2.266, 1.683, 10.085], [3.217, 6.475, 8.588], [10.42, 4.955, 10.55], [2.284, 2.677, 12.549], [4.01, 10.275, 10.144], [4.615, 10.062, 11.65], [8.25, 2.296, 9.548], [2.497, 7.604, 7.677], [1.434, 2.521, 11.198], [8.548, 8.969, 5.92], [0.393, 4.509, 6.656], [0.642, 10.194, 12.597], [6.854, 7.806, 7.394], [10.115, 5.268, 9.019], [3.665, 1.205, 9.432], [1.968, 8.026, 12.293], [9.142, 8.653, 8.49], [6.147, 5.694, 6.12], [2.276, 0.732, 5.69], [8.913, 0.657, 7.457], [1.168, 3.958, 10.563], [10.33, 0.14, 5.312], [10.216, 6.322, 17.126], [8.212, 4.478, 7.364], [10.152, 0.314, 11.496], [4.796, 1.503, 5.54], [9.102, 4.323, 11.201], [2.027, 4.667, 6.61], [2.855, 6.783, 10.13], [8.676, 10.221, 11.805], [4.904, 2.18, 9.808], [0.05, 9.358, 8.91], [5.332, 3.719, 9.563], [3.851, 0.459, 12.749], [6.146, 0.09, 11.73], [7.696, 0.697, 14.665], [6.69, 4.342, 6.821], [7.545, 0.778, 5.196], [4.416, 7.71, 5.925], [2.776, 3.269, 6.2], [7.356, 9.836, 10.956], [5.593, 3.934, 7.963], [2.401, 5.958, 5.642], [9.656, 5.201, 7.472], [9.346, 6.672, 6.861], [5.357, 2.249, 14.78], [8.824, 0.057, 5.925], [4.416, 4.913, 11.944], [1.549, 7.366, 10.902], [0.88, 8.344, 9.823], [1.202, 10.078, 6.018], [2.55, 5.073, 8.098], [4.798, 6.534, 8.242], [0.394, 6.288, 11.301], [4.202, 4.6, 10.333], [6.364, 1.635, 5.953], [6.682, 4.082, 10.353], [6.475, 1.238, 7.536], [7.95, 3.24, 10.884], [3.366, 1.736, 6.307], [7.773, 1.135, 8.519], [0.888, 9.844, 7.608], [6.016, 7.591, 12.086], [8.456, 7.984, 7.186], [6.737, 3.186, 5.708], [3.121, 5.409, 12.8], [7.374, 10.379, 9.453], [1.851, 8.677, 5.424], [4.583, 3.586, 20.664], [4.603, 2.188, 24.378], [6.832, 6.495, 17.468], [7.928, 3.235, 20.662], [1.228, 8.483, 20.713], [2.852, 1.039, 24.802], [4.629, 10.469, 19.477], [2.566, 7.037, 17.634], [2.85, 10.105, 23.274], [6.356, 10.104, 23.273], [3.616, 1.866, 17.501], [4.603, 3.441, 22.796], [9.422, 3.965, 17.274], [6.355, 8.731, 24.743], [9.853, 8.73, 24.754], [8.114, 8.693, 22.791], [7.891, 3.368, 15.267], [2.851, 6.292, 24.803], [6.265, 7.401, 20.972], [4.603, 0.716, 22.987], [9.85, 4.85, 23.279], [8.102, 5.969, 22.983], [6.354, 1.039, 24.801], [2.79, 9.909, 21.109], [8.051, 8.486, 20.72], [4.602, 7.438, 24.375], [2.584, 5.96, 19.259], [1.095, 8.692, 22.791], [8.105, 3.443, 22.794], [9.879, 9.474, 21.105], [0.668, 6.733, 19.889], [0.759, 1.47, 20.062], [1.102, 0.72, 22.986], [2.849, 4.852, 23.281], [4.601, 5.966, 22.988], [1.23, 3.273, 20.646], [6.378, 4.65, 21.173], [6.354, 3.48, 24.749], [3.113, 2.291, 20.27], [8.105, 0.719, 22.983], [1.104, 9.57, 19.088], [8.442, 6.752, 19.766], [1.102, 3.441, 22.799], [2.848, 8.732, 24.743], [6.353, 6.291, 24.802], [8.105, 2.186, 24.376], [6.353, 4.852, 23.278], [6.383, 6.092, 19.382], [4.604, 8.691, 22.791], [6.248, 9.988, 17.398], [3.071, 7.439, 20.553], [6.589, 0.53, 19.191], [6.496, 9.939, 21.094], [8.551, 1.536, 19.884], [1.208, 4.417, 18.986], [8.104, 7.438, 24.374], [9.447, 0.055, 16.962], [9.848, 3.478, 24.752], [9.98, 0.305, 18.9], [2.674, 0.609, 19.155], [1.099, 7.439, 24.375], [2.774, 4.662, 21.179], [9.85, 6.287, 24.803], [9.853, 10.1, 23.276], [9.852, 1.035, 24.804], [1.1, 5.967, 22.987], [4.669, 8.751, 20.6], [7.761, 4.368, 18.985], [6.073, 2.294, 20.163], [9.789, 5.446, 18.867], [2.852, 3.481, 24.754], [1.102, 2.185, 24.381], [3.452, 4.565, 15.657], [1.15, 1.136, 17.601], [2.903, 8.25, 16.341], [5.234, 7.855, 18.8], [8.316, 7.654, 14.508], [1.132, 8.821, 13.698], [7.0, 8.236, 10.932], [2.114, 7.247, 14.885], [8.178, 9.63, 19.095], [2.395, 5.471, 14.491], [9.962, 8.221, 14.018], [5.577, 6.055, 11.989], [0.746, 4.766, 14.76], [4.857, 3.501, 12.635], [7.808, 10.47, 16.341], [4.635, 7.946, 15.945], [3.093, 9.865, 17.369], [6.035, 8.084, 17.08], [5.755, 3.768, 17.072], [4.306, 3.018, 16.236], [2.897, 1.987, 15.056], [3.774, 2.135, 13.398], [2.309, 0.719, 16.315], [10.471, 1.904, 11.569], [7.389, 1.646, 17.51], [6.891, 7.774, 13.428], [7.663, 8.588, 15.958], [7.101, 2.279, 14.053], [9.808, 4.204, 20.9], [7.528, 3.388, 17.116], [7.631, 2.517, 12.297], [1.92, 9.724, 15.191], [4.514, 5.079, 19.286], [9.835, 5.111, 15.853], [4.661, 8.499, 12.061], [8.527, 5.944, 14.909]]}, "structure_after_r2SCAN": {"cell_angstrom": [10.5, 10.5, 30.0], "elements": "O Si Si O O Si Si O O Si O O Si O O O O O Si O O O O O O O O O Si O O Si O O O Si Si O O O Si O O O Si O O Si O O Si Si Si O Si O O O O Si O O Si Si Si O Si Si O O O O Hf Hf O Hf Hf O O O Hf Hf O O O O O O O O O O Hf O O O Hf Hf Hf O O O O O O Hf O Hf O O O O O O O O O Hf Hf Hf O O O Hf O O O Hf O O Hf Hf Hf O O Hf O O Hf O O Hf O Hf O O Ti O Ti Ti O O O Ti O O O O Ti O O Ti O Ti O Ti Ti O O O O Ti O Ti O O O Ti O O", "tags": "100010111110100100110000101010101110111100001000010111000110101000100110121112112212122212122221121221112221121211222221211111121211212222111122111111111111111111111111111111111111", "positions_angstrom": [[10.326, 0.111, 9.88], [2.773, 7.508, 6.078], [5.548, 6.995, 6.882], [3.584, 1.217, 7.823], [2.282, 1.666, 10.088], [3.217, 6.475, 8.588], [10.44, 4.961, 10.541], [2.321, 2.729, 12.516], [4.047, 10.278, 10.145], [4.646, 10.076, 11.653], [8.278, 2.305, 9.526], [2.497, 7.604, 7.677], [1.458, 2.536, 11.174], [8.548, 8.969, 5.92], [0.393, 4.509, 6.656], [0.702, 10.223, 12.558], [6.854, 7.806, 7.394], [10.115, 5.268, 9.019], [3.684, 1.203, 9.428], [2.024, 8.038, 12.275], [9.142, 8.653, 8.49], [6.147, 5.694, 6.12], [2.276, 0.732, 5.69], [8.913, 0.657, 7.457], [1.188, 3.963, 10.528], [10.33, 0.14, 5.312], [10.417, 6.483, 17.109], [8.212, 4.478, 7.364], [10.181, 0.333, 11.477], [4.796, 1.503, 5.54], [9.127, 4.326, 11.204], [2.027, 4.667, 6.61], [2.859, 6.783, 10.128], [8.716, 10.226, 11.808], [4.909, 2.19, 9.821], [0.05, 9.358, 8.91], [5.349, 3.723, 9.554], [3.87, 0.486, 12.74], [6.179, 0.098, 11.745], [7.791, 0.721, 14.593], [6.69, 4.342, 6.821], [7.545, 0.778, 5.196], [4.416, 7.71, 5.925], [2.776, 3.269, 6.2], [7.386, 9.852, 10.962], [5.593, 3.934, 7.963], [2.401, 5.958, 5.642], [9.656, 5.201, 7.472], [9.346, 6.672, 6.861], [5.432, 2.264, 14.752], [8.824, 0.057, 5.925], [4.487, 4.943, 11.916], [1.562, 7.369, 10.895], [0.877, 8.353, 9.838], [1.202, 10.078, 6.018], [2.55, 5.073, 8.098], [4.798, 6.534, 8.242], [0.417, 6.288, 11.307], [4.236, 4.624, 10.321], [6.364, 1.635, 5.953], [6.705, 4.089, 10.334], [6.475, 1.238, 7.536], [7.978, 3.252, 10.85], [3.366, 1.736, 6.307], [7.773, 1.135, 8.519], [0.888, 9.844, 7.608], [6.066, 7.616, 12.087], [8.456, 7.984, 7.186], [6.737, 3.186, 5.708], [3.201, 5.464, 12.761], [7.385, 10.393, 9.464], [1.851, 8.677, 5.424], [4.782, 3.66, 20.6], [4.802, 2.232, 24.313], [7.022, 6.582, 17.405], [8.126, 3.316, 20.581], [1.42, 8.559, 20.642], [3.05, 1.084, 24.737], [4.817, 10.552, 19.426], [2.777, 7.118, 17.587], [3.048, 10.15, 23.21], [6.554, 10.148, 23.208], [3.773, 1.934, 17.442], [4.801, 3.485, 22.732], [9.577, 4.112, 17.165], [6.553, 8.776, 24.678], [10.052, 8.774, 24.69], [8.312, 8.737, 22.727], [7.961, 3.408, 15.173], [3.049, 6.336, 24.739], [6.461, 7.477, 20.901], [4.801, 0.761, 22.922], [10.049, 4.895, 23.214], [8.301, 6.013, 22.919], [6.552, 1.083, 24.736], [2.977, 9.978, 21.047], [8.249, 8.565, 20.65], [4.801, 7.483, 24.31], [2.786, 6.034, 19.2], [1.293, 8.737, 22.727], [8.304, 3.487, 22.73], [10.074, 9.535, 21.058], [0.874, 6.804, 19.832], [0.958, 1.544, 20.005], [1.3, 0.764, 22.921], [3.048, 4.896, 23.217], [4.8, 6.01, 22.924], [1.422, 3.352, 20.574], [6.574, 4.721, 21.116], [6.553, 3.525, 24.684], [3.306, 2.389, 20.171], [8.303, 0.764, 22.918], [1.281, 9.636, 19.017], [8.638, 6.826, 19.709], [1.3, 3.486, 22.734], [3.047, 8.776, 24.678], [6.551, 6.335, 24.737], [8.303, 2.231, 24.312], [6.551, 4.897, 23.214], [6.577, 6.171, 19.309], [4.802, 8.735, 22.727], [6.418, 10.072, 17.346], [3.264, 7.515, 20.486], [6.779, 0.612, 19.13], [6.69, 10.009, 21.034], [8.752, 1.62, 19.808], [1.399, 4.493, 18.918], [8.303, 7.483, 24.31], [9.611, 0.159, 16.883], [10.047, 3.523, 24.688], [10.176, 0.393, 18.818], [2.865, 0.692, 19.09], [1.298, 7.484, 24.311], [2.968, 4.728, 21.121], [10.048, 6.331, 24.739], [10.051, 10.145, 23.212], [10.051, 1.08, 24.739], [1.299, 6.012, 22.923], [4.863, 8.821, 20.53], [7.951, 4.446, 18.916], [6.272, 2.369, 20.113], [9.986, 5.542, 18.806], [3.051, 3.526, 24.689], [1.3, 2.23, 24.316], [3.644, 4.659, 15.603], [1.294, 1.229, 17.556], [3.074, 8.335, 16.287], [5.417, 7.94, 18.742], [8.418, 7.718, 14.459], [1.24, 8.887, 13.668], [7.043, 8.252, 10.93], [2.274, 7.338, 14.858], [8.367, 9.706, 19.029], [2.558, 5.565, 14.464], [10.094, 8.243, 14.024], [5.653, 6.074, 11.973], [0.918, 4.859, 14.728], [4.916, 3.534, 12.622], [7.968, 10.555, 16.282], [4.808, 8.034, 15.881], [3.259, 9.961, 17.3], [6.208, 8.168, 17.016], [5.91, 3.841, 17.029], [4.461, 3.095, 16.183], [2.962, 2.11, 15.028], [3.811, 2.189, 13.357], [2.437, 0.802, 16.256], [10.499, 1.92, 11.568], [7.558, 1.738, 17.453], [6.951, 7.8, 13.426], [7.831, 8.669, 15.917], [7.164, 2.292, 14.0], [10.004, 4.283, 20.852], [7.682, 3.481, 17.009], [7.658, 2.501, 12.245], [2.043, 9.81, 15.148], [4.713, 5.154, 19.23], [10.031, 5.293, 15.815], [4.707, 8.516, 12.081], [8.626, 6.018, 14.92]]}, "run_times": ["melt and quench of 2 cells with the learned potential PET-MAD, 64 runs (180 atoms): 2,387 to 5,662 s each on 4 vCPUs (AMD EPYC, Intel Xeon).", "r²SCAN relaxation, 128 runs (180 atoms): 97 to 650 s each on 16 vCPUs (AMD EPYC, Intel Xeon).", "HSE06 single point, 4 runs (180 atoms): 464 to 600 s each on 16 vCPUs (AMD EPYC)."]}